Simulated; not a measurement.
{"film": "amorphous In–Ga–Zn oxide (In:Ga:Zn = 1:3:6)", "defect": "one added H", "method": "Plane-wave PAW DFT in VASP 6.6.1, with the potentials In_d, Ga_d_GW, Zn, O and H, at 450 eV, in a periodic amorphous cell of about 72 metal atoms, made self-consistent at the one k-point (¼, ¼, ¼). Each run begins with a rough one in PBEsol, which in a charged cell gives a BRMIX warning, as it starts from neutral atoms. Every run is a single point at a structure that r²SCAN relaxed in our DFT code, in a cell that a learned potential had quenched. A defect's structure is a minimum from a search about one site. It needn't be the lowest there, nor its charge the stable one. The cell has one defect for about 100 O, and a uniform background cancels any charge. Its O are matched to the perfect film's by the least movement, which also names any vacant site, and a distance from the defect is from the nearest of that site and its H. The O K edge is the absorption of X-rays by one O's 1s electron, in the dipole approximation, as the mean of three polarisations. The cell is made self-consistent, without spin, with a whole 1s electron or half of one taken from that O and from the cell, in the meta-GGA r²SCAN or LAK. With that density held, the empty levels are found at four special k-points. A line's energy is its level, plus the cost in total energy of the whole hole in the same functional, plus one constant for each method, which puts crystalline ZnO's highest peak at 537.6 eV, the median of seven published spectra, which span 1.1 eV. Lines are Gaussians, 1 eV wide at half height, and there are no vibrations or excitations of a second electron. Everything is for 528 to 548 eV. The edge is where the cross-section first reaches 0.25 Mb, the mean energy is weighted by it, and a peak is a maximum that stands out by 3% of the highest. An initial-state shift is the depth of r²SCAN's 1s level with no hole, less the mean in the perfect cell. For that, the levels of the half of the atoms that lie furthest from the defect are aligned with the perfect cell's. The O is the hydroxyl's, or at a vacancy the one within 4 Å whose level the vacancy changes most, up or down. It's compared with the O at the same site of the perfect film. A film's spectrum would be the mean over all its O. The initial-state shifts aren't corrected for the charged defect's periodic images or background. In, Ga and Zn count as bonded to O within 2.65, 2.35 and 2.5 Å, and to H within 2.45, 2.2 and 2.25, and H to O within 1.3.", "film's_making": "The film is modelled by 8 cubic, periodic and stoichiometric cells of 154 atoms, with no surface and no hydrogen of their own. A learned potential cooled each from a melt, at 10 K/ps from 1,900 to 700 K, at no pressure. r²SCAN relaxed the cells to zero pressure, though a cube keeps a shear stress of about 1 GPa, and aged them: it put a vacancy (neutral, and +2) or a proton at each O, or a hydride beside each metal atom, relaxed, undid that and relaxed again, and kept any form that was over 0.04 eV lower with no O–O or metal–metal bond. A wider search can still find lower ones. A sputtered or ALD film isn't made so, and its structure may differ.", "known_errors": "At three sites in r²SCAN with a whole hole, a 3×3×3 mesh in place of the four k-points changed the cross-section by 1% on average, and moved the edge and peaks by at most 0.1 eV, though a faint peak can come or go. No larger cell was tried, and no second code has repeated a spectrum.", "lab_check": "Six measured peaks of crystalline β-Ga₂O₃, In₂O₃ and Mg(OH)₂ were compared with our nearest ones. On the scale that we had fixed beforehand, from the highest peaks of ZnO and MgO, r²SCAN's with a whole hole were 1.0 eV off on average, or 30% of the peaks' spacing, which misses our bar of 15%. That matched different peaks of MgO, so after seeing the spectra we set the scale here on ZnO alone. On it the miss is 0.5 eV (15%) with a whole hole in either functional, which is no fresh test. Half a hole does as well on the oxides, but gives no separate first peak in the hydroxide. The heights weren't checked, and we found no measured spectrum of a film like these or of a defect.", "series": "O K edges: added H atoms in amorphous In–Ga–Zn oxide (In:Ga:Zn = 1:3:6)", "cell": {"name": "cell 2, site 127", "atoms_with_no_defect": "In7 Ga21 Zn42 O84", "side_Å": 12.38, "film's_density_g/cm³": 5.44}, "charge": "+1", "hydrogen_is": "a hydroxyl", "atoms_within_4_Å_of_the_defect_or_described_below,_by_their_numbers_in_this_cell,_xyz_in_Å": "H 154: 0.00 0.00 0.00; O 84: -0.32 0.91 0.08; O 85: 1.01 -0.31 -1.91; Zn 40: -2.07 0.44 1.24; Zn 69: 1.31 1.86 0.93; Zn 43: 0.58 -2.12 -1.27; O 143: 1.73 0.14 1.93; O 109: -1.28 -1.18 1.96; In 3: 0.50 1.69 -1.95; O 127: -1.25 -2.53 -0.68; Zn 65: 0.26 -0.82 2.99; Ga 13: 2.50 -1.41 1.25; Zn 38: -2.52 -1.20 -1.46; O 134: 1.78 -2.70 0.14; O 105: -3.29 0.19 -0.38; Ga 27: -1.67 -2.73 1.14; O 135: 0.27 3.39 -0.61; O 114: -1.67 2.49 1.88; O 102: -1.57 1.85 -2.74; Zn 37: -2.78 2.05 -1.24; O 94: 3.79 -0.56 0.02; O 78: -1.81 -1.08 -3.28; Ga 7: -1.15 3.75 0.60; Ga 21: 1.65 -0.87 -3.52", "O": "atom 84", "is": "a hydroxyl's O", "neighbours_(and_how_many_O_each_metal_has)": "Zn at 2.08 Å (5 O), Zn at 2.15 Å (5 O), In at 2.32 Å (6 O); H at 0.966 Å", "from_the_defect_Å": 0.97, "in_the_perfect_film": "Zn at 2.01 Å (4 O), Zn at 2.08 Å (5 O), Zn at 2.11 Å (4 O), In at 2.23 Å (6 O)", "moved_from_there_Å": 0.34, "initial-state_shift_in_r²SCAN_eV": 0.73, "of_which_the_change_from_the_perfect_film_eV": 1.04, "absorption_in_the_perfect_film": {"cross-section_in_Mb_at_every_0.5_eV_from_528_eV": {"r²SCAN, whole hole": "0.00 0.00 0.00 0.00 0.01 0.04 0.11 0.26 0.53 0.83 1.03 1.10 1.06 0.94 0.76 0.61 0.54 0.50 0.47 0.47 0.45 0.42 0.42 0.46 0.50 0.54 0.57 0.64 0.71 0.77 0.71 0.57 0.47 0.43 0.41 0.39 0.40 0.39 0.36 0.34 0.33", "r²SCAN, half a hole": "0.00 0.00 0.00 0.01 0.04 0.09 0.17 0.33 0.55 0.81 1.01 1.14 1.17 1.12 0.96 0.80 0.71 0.66 0.63 0.57 0.51 0.47 0.50 0.54 0.58 0.60 0.64 0.72 0.86 0.94 0.82 0.65 0.58 0.55 0.52 0.49 0.49 0.45 0.42 0.41 0.39", "LAK, whole hole": "0.00 0.00 0.00 0.00 0.01 0.05 0.12 0.28 0.54 0.84 1.02 1.09 1.06 0.92 0.71 0.56 0.51 0.47 0.45 0.45 0.44 0.41 0.40 0.44 0.49 0.52 0.54 0.60 0.69 0.76 0.70 0.56 0.45 0.42 0.40 0.39 0.39 0.39 0.35 0.33 0.33"}, "peaks_in_eV_(and_Mb)": {"r²SCAN, whole hole": "533.6 (1.10), 542.5 (0.77)", "r²SCAN, half a hole": "533.9 (1.17), 542.4 (0.94)", "LAK, whole hole": "533.6 (1.09), 542.5 (0.76)"}, "edge_eV": {"r²SCAN, whole hole": 531.48, "r²SCAN, half a hole": 531.27, "LAK, whole hole": 531.44}, "mean_energy_eV": {"r²SCAN, whole hole": 538.63, "r²SCAN, half a hole": 538.74, "LAK, whole hole": 538.6}}, "absorption_with_the_defect": {"cross-section_in_Mb_at_every_0.5_eV_from_528_eV": {"r²SCAN, whole hole": "0.00 0.00 0.00 0.00 0.00 0.00 0.00 0.00 0.02 0.07 0.18 0.44 0.89 1.36 1.51 1.27 0.90 0.65 0.55 0.55 0.60 0.62 0.62 0.67 0.66 0.60 0.57 0.56 0.58 0.62 0.65 0.65 0.70 0.73 0.66 0.51 0.41 0.38 0.38 0.37 0.37", "r²SCAN, half a hole": "0.00 0.00 0.00 0.00 0.00 0.00 0.00 0.01 0.03 0.08 0.18 0.34 0.56 0.82 1.11 1.30 1.13 0.85 0.71 0.69 0.71 0.73 0.75 0.74 0.69 0.67 0.65 0.64 0.70 0.75 0.77 0.82 0.93 0.94 0.79 0.62 0.55 0.53 0.49 0.46 0.44", "LAK, whole hole": "0.00 0.00 0.00 0.00 0.00 0.00 0.00 0.00 0.02 0.07 0.18 0.44 0.91 1.41 1.53 1.26 0.90 0.65 0.54 0.53 0.57 0.59 0.59 0.63 0.63 0.59 0.56 0.54 0.54 0.57 0.61 0.63 0.67 0.71 0.68 0.55 0.42 0.37 0.37 0.37 0.36"}, "peaks_in_eV_(and_Mb)": {"r²SCAN, whole hole": "534.9 (1.51), 539.7 (0.67), 544.4 (0.73)", "r²SCAN, half a hole": "535.5 (1.30), 539.2 (0.75), 544.3 (0.95)", "LAK, whole hole": "534.8 (1.54), 539.8 (0.64), 544.5 (0.71)"}, "edge_eV": {"r²SCAN, whole hole": 533.18, "r²SCAN, half a hole": 533.25, "LAK, whole hole": 533.18}, "mean_energy_eV": {"r²SCAN, whole hole": 539.5, "r²SCAN, half a hole": 540.12, "LAK, whole hole": 539.46}}, "change_from_the_perfect_film_eV": {"edge": {"r²SCAN, whole hole": 1.69, "r²SCAN, half a hole": 1.98, "LAK, whole hole": 1.74}, "mean energy": {"r²SCAN, whole hole": 0.87, "r²SCAN, half a hole": 1.37, "LAK, whole hole": 0.86}}, "run_times": ["r²SCAN ground state, with core levels and field gradients, in VASP, 2 runs (154 to 155 atoms): 357 to 508 s each on 16 vCPUs (Intel Xeon).", "r²SCAN single point with a core hole, and its absorption at that density, in VASP, 2 runs (154 to 155 atoms): 1,533 to 1,558 s each on 16 vCPUs (AMD EPYC, Intel Xeon).", "r²SCAN single point with half a core hole, and its absorption at that density, in VASP, 2 runs (154 to 155 atoms): 1,687 to 2,046 s each on 16 vCPUs (AMD EPYC, Intel Xeon).", "LAK single point with a core hole, and its absorption at that density, in VASP, 2 runs (154 to 155 atoms): 1,843 to 1,863 s each on 16 vCPUs (AMD EPYC).", "LAK ground state, with core levels and field gradients, in VASP, 2 runs (154 to 155 atoms): 511 to 586 s each on 16 vCPUs (AMD EPYC)."]}